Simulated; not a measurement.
{"formula": "Cs2NpO2F4", "space_group": "C2/m", "property": "orbital make-up of the electronic states", "method": {"name": "r²SCAN+U (U = 1 eV on Np), with Löwdin's projections of the states", "program": "dft", "known_error": "We haven't tested it with a U on an f shell, and without a U another choice of orbitals often changes a share by 10 to 60% of itself, and typically moves a centre by 0.1 eV, or by 0.3 for an early metal's d and 0.7 for a metal's p."}, "notes": ["The DFT code projects the states on free atoms' orbitals, made orthogonal by Löwdin's method, and our own script averages over energy, so counts and shares are approximate.", "A shell's centre is the mean energy of the middle 80% of its filled states, over all its element's atoms, and its marks are the means around their 10% and 90% points. Its count includes its share of the bonds, so a formally empty shell has one too.", "What a shell has below the lowest energy that is counted, as in the 2s bands of N, O and F, is left out, so its count can be short.", "Energies are from the valence-band top, and states are counted down to −12 eV, or −17 for Cs 5p. A shell may have gaps between its marks, so its centre is a mean and needn't be a level. Weight in a distant band can pull a mark far out, and the centre too.", "The U lowers the filled states of the shell that it acts on and raises the empty ones, so these figures depend on its size.", "In reality the 5f states of Np are much changed by spin–orbit coupling and by correlation, which are left out, so their figures are only a rough guide.", "The shares of the highest filled and the lowest empty state are means over any states that are degenerate with them. Those within 0.3 eV can differ, since a flatter band nearby can outweigh that state.", "The rest of the states lies in shells that aren't named, such as most elements' outer s, or in no orbital, as between the atoms. Most metals' empty p shells aren't projected on, so their neighbours' counts and shares take in part of that weight.", "The empty d shell of Cs isn't projected on, so the other atoms' shares take in part of that weight.", "The d shell of Np is wide enough to take in part of the neighbours' states, so its weight in the filled states can be too high.", "These states are calculated without spin–orbit coupling, which would split Cs 5p.", "The remaining notes are on the crystal's structure and ground state.", "The ground state's moments on neptunium are the spins alone, without the orbital moments that spin–orbit coupling brings. The real moments on neptunium, and their order, may be quite different, or they may vanish.", "With spin–orbit coupling a gap in r²SCAN+U is usually too narrow, so it needn't be nearer the real one than the gap without.", "r²SCAN+U can choose the wrong magnetic order, or give one to a crystal that really has none."], "caution": "The crystal's structure or ground state is in some doubt; see the notes after the results.", "values": {"filled_shells": {"Cs 5p": {"electrons_per_atom": 5.9, "centre_eV": -5.91, "lower_mark_eV": -6.2, "upper_mark_eV": -4.7}, "Np 6d": {"electrons_per_atom": 1.5, "centre_eV": -3.42, "lower_mark_eV": -5.0, "upper_mark_eV": -2.4}, "Np 5f": {"electrons_per_atom": 3.7, "centre_eV": -1.47, "lower_mark_eV": -3.0, "upper_mark_eV": 0.0}, "O 2p": {"electrons_per_atom": 4.4, "centre_eV": -2.28, "lower_mark_eV": -4.1, "upper_mark_eV": -1.3}, "F 2p": {"electrons_per_atom": 5.6, "centre_eV": -2.66, "lower_mark_eV": -3.7, "upper_mark_eV": -1.6}}, "shares_within_0.3_eV_of_the_valence_band_top_percent": {"Np 5f": 99}, "shares_within_0.3_eV_of_the_conduction_band_bottom_percent": {"Np 5f": 90, "F 2p": 8, "the rest": 1}, "shares_of_the_highest_filled_state_percent": {"Np 5f": 99, "F 2p": 1}, "shares_of_the_lowest_empty_state_percent": {"Np 5f": 88, "F 2p": 9, "the rest": 2}, "other_spins_edge_below_the_valence_band_top_eV": 0.46, "other_spins_edge_above_the_conduction_band_bottom_eV": 0.3, "top_and_bottom_have_opposite_spins": false}, "structure": {"cell": {"a": 11.011, "b": 6.65, "c": 4.992, "beta": 91.56}, "sites": [["Cs", "4i", 0.337, 0, 0.6979], ["Np", "2a", 0, 0, 0], ["O", "4i", 0.1299, 0, 0.223], ["F", "8j", 0.0866, 0.2422, 0.7779]], "relaxed_in": "r²SCAN+U (U = 1 eV on Np)", "starting_structure": "a calculated one from the Alexandria database"}, "ground_state": {"method": "r²SCAN+U", "program": "dft", "energy_above_hull_meV_per_atom": 0, "magnetic_order": "ferromagnetic", "kind_of_order_is_decided_in_this_method": false}, "notes_on_the_results": {"notes": ["The highest energy at which Cs 5p holds most of the states is −5.60 eV, and the next band begins 1.70 eV above that.", "The remaining notes are on the crystal's structure and ground state.", "The magnetic order is undecided, since the lowest states are too close to rank with confidence.", "The electrons with a U may settle in several states, and this is the lowest that a search found in this cell."]}, "run_times": {"this_property": ["r²SCAN+U single point with density of states (9 atoms, 5×5×5 k-mesh, 1,100-point k-mesh for the density of states, spin-polarised): 31 s on 16 vCPUs (AMD EPYC)."]}}